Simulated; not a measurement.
{"step": "Co(EtCp)* + H* → Co* + EtCpH*", "abbreviations": {"EtCpH": "1-ethylcyclopentadiene, C7H10", "EtCp": "ethylcyclopentadienyl, C7H9"}, "face": "CoSi₂(111)", "about": "Part of a network of reactions for the thermal atomic layer deposition of CoSi2 on itself. The slab was cut from the crystal at rev-vdW-DF2's lattice (a = 5.349 Å), and is 10.7 Å thick, with its lowest 50% of atoms held and Si outermost. In rev-vdW-DF2 it had the lowest surface energy of 18 endings of 9 low-index faces that aren't polar, each in its smallest cell, at chemical potentials midway between those of the film's equilibria with its two neighbouring solids. In rev-vdW-DF2's tests of this slab with Cl, CO and an adatom, a finer k-mesh than the energies' moved an energy of adsorption by up to 0.02 eV (1.6%), a wider cell (where the site was the same) by 0.01 eV (1.2%), and more held layers by 0.09 eV (7.5%), where the percentages are of those energies' mean size.", "method": "Plane-wave PAW DFT in our DFT code. rev-vdW-DF2 made the structures and vibrations, from starts that learned potentials proposed, and r²SCAN+rVV10, optB88-vdW and RPBE are single points on those structures. optB88-vdW is close kin to rev-vdW-DF2, so their agreement shows little, and RPBE has no dispersion, so it binds large fragments too weakly. A star marks what is adsorbed. Each fragment is alone in its cell on a clean face, where a film that grows is crowded and rough. Energies are electronic, with no zero-point energy unless they say so. The slab is Co36Si72, with its lowest 54 atoms held, in a cell of 1.12 nm² by 30 Å, with a dipole correction. Its k-mesh is 2×2 shifted for structures and 3×3 shifted for energies, which are extrapolated from a Gaussian smearing of 0.2 eV. Each energy had a search for lower electronic states. rev-vdW-DF2's also tested for a magnet, and the other methods have spin only where it found one. Wavenumbers are with the slab held still, so by the reduced mass the stretch of a bond to one of its atoms is too low, by up to about half where that atom is much the lighter. Reactants and products are each at their lowest found, and apart, from runs that aren't among those timed here. Atoms count as bonded within 1.22 times the sum of their covalent radii plus 0.1 Å, and hollows of different stacking aren't told apart.", "search": "The learned potential PET-MAD began 64 scans, and refined the lowest. Another learned potential climbed from 32 copies of the lowest tops. DFT tried 2 of the lowest paths, and a lower one may exist. Moves between sites and conformers are taken to be faster than the step. One calculator jumped between all these structures, which is the likely cause of any warning on its trajectory's energy.", "known_errors": ["Against 15 barriers of small molecules on Ru, Rh, Ir and NiAl, derived from measurements (three are those of functionals that match molecular beams, one of them RPBE), the mean absolute error was 0.41 eV (46% of the mean size) in rev-vdW-DF2, 0.50 (55%) in r²SCAN+rVV10, 0.35 (39%) in optB88-vdW and 0.16 (18%) in RPBE. On average rev-vdW-DF2 put the 7 from the gas 0.56 eV (77%) too low, the 5 splittings on the surface 0.29 eV (31%) too low and the 3 recombinations 0.28 eV (22%) too high. In rev-vdW-DF2, 29 differences between them of over 0.2 eV (0.87 on average) were 58% off, and 86% had the right sign. So rev-vdW-DF2 missed our pass mark (0.2 eV and 25%, with differences under 50% off and 85% right in sign). RPBE met it. Trends between faces are barely tested. No measured case had a halogen, a precursor or a large ligand, or was on Mo or a silicide.", "In all 26 whole reactions that were checked against tabulated enthalpies (of metal halides, carbonyls and RuO₄), all four methods put the way from the gaseous precursor to the film too far uphill, by a mean 1.6 to 1.9 eV a molecule (47% to 57% of the mean size). Their spread doesn't show this error, and how it's shared among the steps is unknown.", "A random 162 steps were searched again on PET-MAD alone, about three times as hard and from another seed. In rev-vdW-DF2 its top was over 0.1 eV lower (about 14% of a typical barrier) in 24, and that much higher in 11. Only 10 of the lower ones were converged saddles that lead to the products, and those were at most 0.5 eV lower.", "As a test of the program alone, VASP made r²SCAN+rVV10 single points on the same structures for 1099 steps of smaller fragments without spin. Its barriers differed from our DFT code's by a mean 0.004 eV (0.6% of their mean size), and by at most 0.03."], "outcome": "The top is a saddle that was converged on DFT's forces, with a negative curvature along its mode. DFT relaxations from its two sides gave the structures before and after it. Those could stop at 0.05 eV/Å, so either may be a shelf and no true minimum. It's the highest point of a path of several stages, not all of which DFT followed. The saddle's mode hardly changes the reacting Co–C or C–H distance, so it's mainly another motion, such as a turn, a slide or an approach to the slab.", "top_above_the_reactants_eV": {"rev-vdW-DF2": 1.91, "r²SCAN+rVV10": 2.34, "optB88-vdW": 1.75, "RPBE": 1.71, "range": "0.63 eV, 33% of their mean size (0.59 eV without RPBE)"}, "reaction_energy_eV": {"rev-vdW-DF2": 1.04, "r²SCAN+rVV10": 0.97, "optB88-vdW": 1.03, "RPBE": 1.26, "range": "0.29 eV, 27% of their mean size (0.07 eV without RPBE)", "signs": "agree"}, "rates": {"about": "By transition-state theory, at kT/h over the highest in free energy of the top and the two sides, with no tunnelling, diffusion or count of equivalent paths. Where two fragments meet, a constant is per site, and is to be multiplied by both coverages. The adsorbate's atoms vibrate harmonically on a rigid slab, with imaginary modes and those under 50 cm⁻¹ raised to that, which understates the entropy of what is loosely bound.", "°C": [200, 300, 400], "forward": {"rev-vdW-DF2_zero_point_change_to_the_top_eV": 0.03, "rev-vdW-DF2_prefactor_over_the_top_at_300_°C_per_s": "9.3e+12", "log10_rate_constant_per_s": {"rev-vdW-DF2": [-7.7, -4.1, -1.5], "r²SCAN+rVV10": [-12.3, -7.9, -4.8], "optB88-vdW": [-6.0, -2.6, -0.3], "RPBE": [-5.6, -2.3, 0.0], "range": [6.7, 5.6, 4.8], "range_without_RPBE": [6.3, 5.3, 4.5]}}, "backward": {"rev-vdW-DF2_zero_point_change_to_the_top_eV": -0.06, "rev-vdW-DF2_prefactor_over_the_top_at_300_°C_per_s": "9.7e+13", "log10_rate_constant_per_s": {"rev-vdW-DF2": [5.3, 6.9, 8.0], "r²SCAN+rVV10": [-0.1, 2.4, 4.2], "optB88-vdW": [6.9, 8.2, 9.1], "RPBE": [9.8, 10.6, 11.1], "range": [9.9, 8.2, 6.9], "range_without_RPBE": [7.0, 5.8, 4.9]}}}, "in_rev-vdW-DF2": {"apart": {"Co(EtCp)*": "Co to 3 Co and 4 Si", "H*": "H to 1 Co and 1 Si", "Co*": "Co to 3 Co and 4 Si", "EtCpH*": "C to 1 Si (×2); C to 1 Co (×2)"}, "along_the_path": {"before": {"eV_against_the_top_on_the_structures_mesh": -0.4, "parting_Co1–C10_Å": 2.44, "forming_C10–H18_Å": 1.16, "bonded": "Co to 3 Co and 4 Si"}, "top": {"eV_against_the_top_on_the_structures_mesh": 0.0, "parting_Co1–C10_Å": 2.78, "forming_C10–H18_Å": 1.14, "bonded": "Co to 3 Co and 4 Si; C to 1 Si"}, "after": {"eV_against_the_top_on_the_structures_mesh": -0.18, "parting_Co1–C10_Å": 2.86, "forming_C10–H18_Å": 1.15, "bonded": "Co to 3 Co and 4 Si; C to 1 Si (×2)"}}, "at_the_top": {"bonds_to_the_slab_Å": {"Co1–Si(s)": [2.18, 2.27, 2.28, 2.31], "Co1–Co(s)": [2.48, 2.51, 2.52], "C12–Si(s)": [2.05]}, "own_bonds_Å": {"C2–C6": 1.54, "C6–C9": 1.49, "C9–C10": 1.5, "C10–C12": 1.55, "C12–C14": 1.48, "C9–C16": 1.36, "C14–C16": 1.44, "C10–H18": 1.14}, "bader_charge_e": -0.71, "bader_charges_e": {"Co1": -0.31, "C2": 0.03, "C6": 0.06, "C9": -0.03, "C10": 0.01, "C12": -0.45, "C14": -0.13, "C16": -0.03}, "work_function_eV": {"clean": 5.15, "with_it": 4.12}, "d_band_centre_of_the_bonded_atoms_when_clean_eV": -1.26, "largest_move_of_a_slab_atom_Å": 0.52, "wavenumbers_cm-1": "131i 28 53 62 100 153 173 199 214 216 220 254 344 378 442 555 603 703 757 772 838 857 862 880 940 966 977 1021 1037 1051 1071 1147 1212 1231 1238 1286 1303 1340 1361 1395 1416 1450 1453 1539 2440 2880 2914 2941 2967 3006 3009 3016 3085 3106", "structure_Å": "Co1 0.00 0.00 0.59; C2 1.63 0.78 5.19; H3 1.23 1.50 5.93; H4 0.92 -0.05 5.11; H5 2.57 0.38 5.59; C6 1.86 1.45 3.83; H7 2.63 2.23 3.91; H8 2.26 0.69 3.13; C9 0.62 2.04 3.25; C10 -0.62 1.25 3.00; H11 -1.08 0.88 3.93; C12 -1.59 2.21 2.27; H13 -2.59 2.27 2.70; C14 -0.88 3.51 2.26; H15 -1.43 4.45 2.32; C16 0.42 3.34 2.86; H17 1.16 4.13 2.95; H18 -0.40 0.26 2.46; Si(s) -0.02 -0.03 -1.59; Co(s) 1.86 -1.12 -0.66; Co(s) 0.04 2.12 -0.77; Co(s) -1.95 -1.00 -0.58; Si(s) -0.04 -2.24 0.18; Si(s) -1.84 1.39 0.41; Si(s) 1.93 1.10 0.09"}}, "run_times": ["a search for a fragment's poses with the learned potential PET-MAD (125 atoms): 669 s on 16 vCPUs (AMD EPYC).", "a search for a step's saddles with the learned potential PET-MAD (126 atoms): 6,822 s on 16 vCPUs (AMD EPYC).", "rev-vdW-DF2 search for a saddle and its ends in our DFT code, with the learned potential PET-MAD choosing the steps (126 atoms): 5,914 s on 16 vCPUs (AMD EPYC).", "rev-vdW-DF2 relaxation of a slab in our DFT code (108 atoms): 32 s on 16 vCPUs (AMD EPYC).", "rev-vdW-DF2 single point on a slab in our DFT code, with a search for lower electronic states, 3 runs (108 to 126 atoms): 27 to 987 s each on 16 vCPUs (AMD EPYC, Intel Xeon).", "r²SCAN+rVV10 single point on a slab in our DFT code, with a search for lower electronic states, 2 runs (108 to 126 atoms): 159 to 382 s each on 16 vCPUs (AMD EPYC, Intel Xeon).", "optB88-vdW single point on a slab in our DFT code, with a search for lower electronic states, 2 runs (108 to 126 atoms): 43 to 158 s each on 16 vCPUs (AMD EPYC, Intel Xeon).", "RPBE single point on a slab in our DFT code, with a search for lower electronic states, 2 runs (108 to 126 atoms): 38 to 94 s each on 16 vCPUs (AMD EPYC, Intel Xeon).", "searches for saddles and their ends with a learned potential, and not DFT (126 atoms): 25 s on one shared H100.", "rev-vdW-DF2 force constants of an adsorbate by finite differences in our DFT code, 3 runs (126 atoms): 530 to 1,328 s each on 16 vCPUs (AMD EPYC, Intel Xeon)."]}